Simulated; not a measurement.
{"property": "binding of a point defect to a dislocation", "host": "AlN", "host_structure": "wurtzite", "dislocation": "threading edge (a-type) dislocation", "burgers_vector": "1/3⟨11-20⟩, 3.11 Å long", "line": "[0001]", "glide_plane": "{1-100}", "form": "4 ring (rings as seen along the line)", "defect": "Be in place of Al", "series": ["Substitutes for Al, and its vacancy, at the threading edge (a-type) dislocation (4 ring) in AlN, by defect", "Be in place of Al at the dislocations of AlN, by dislocation"], "definition": "The defect's energy in the perfect crystal less that at its best place found at the core, each over the same cell without it, so that a positive value means attraction. The defect is defined by the atoms added and removed, and may take any shape. The main value has the Fermi level at the middle of each method's own gap, and on each side the charge that HSE06 makes stable there, among those found. The cores' own bands keep their filling.", "cell": "A periodic cell of 680 atoms, 10.0 Å long along the line, has two straight dislocations of opposite sign. Each lies 18 Å from the nearest other, and the cell was strained to cancel its mean stress, except along the line. One dislocation takes the defect.", "method": "Plane-wave PAW DFT in our DFT code, at 0 K, with no vibrations or spin–orbit coupling. Every run has a cutoff of 330 eV (the middle of its fade, and below the program's default for many elements) and Gaussian smearing of 0.01 eV. r²SCAN relaxed the structures, at its own lattice. The values in HSE06 and a dielectric-dependent r²SCAN hybrid (23.6% exact exchange, which is 1/ε∞ in r²SCAN) are single points on those. Each supercell's energy follows our DFT code's search for lower electronic states, magnetic ones included. The reference is a perfect supercell of 672 atoms with the same length along the line. Forces are under 0.02 eV/Å, at the k-point (¼, ¼, ¼). Charged cells have Kumagai and Oba's correction, with r²SCAN's static permittivity (a mean of 8.2), and the two cells are aligned by the potential at the atoms farthest from the cores. A charge counts only where our own test finds its carriers bound to the defect, and not spread through the cell or along a core. A carrier that only a hybrid's own relaxation would trap is missed.", "search": "At the core the learned potential PET-MAD made 63 relaxations, from unlike sites and from random leaps. At each charge of the main search another learned potential relaxed 43 starts. DFT relaxed 17 structures: the lowest of those and some sites picked for their strain or bonding, and at other charges its own lowest. The perfect crystal was searched likewise, with 7 in DFT.", "known_errors": "This kind of calculation missed its small check against measurements. In Si, r²SCAN binds neutral O 44% and neutral B 90% more strongly than measured, and neutral Au 53% more weakly, though measurements average over sites. A weaker check of sites, mostly against images of nitride alloys, passed with 9 of 10: in eight cases in GaN, AlN and diamond (four from one experiment) r²SCAN puts the solute on the observed side of the core, as its size alone would, and in GaN it picks the dislocation that gathers more Al, but not the one that gathers more Mg. Binding energies in other hosts, and the charge levels, are unchecked. In 15 repeats, a cell with 1.8 times the atoms changed r²SCAN's binding by 0.025 eV (3%) on average, and by up to 0.08 eV (20%) for a charged dopant in GaAs. In 5, a longer line changed it by 0.016 eV (1%) on average. In 29 random cases, two searches from different seeds, one twice as wide and neither with exchanges of atoms, gave main values within 0.05 eV in 25. For a vacancy and an interstitial in SiC they differed by 0.6 and 0.7 eV (19 and 66%). In 6 cases the energy at some charge differed by over 0.1 eV, so the other charges and the levels are less sure. On 67 bindings in 14 semiconductors, r²SCAN in VASP differed by 0.024 eV (2%) on average, and at most by 0.18 eV (43%), for Cu in InP. That leaves out five in which VASP ended in another spin state, and those in which it gave no value. In 58 tests of r²SCAN, PBEsol and RPBE on small cells, these settings gave forces within 0.5% of those at 600 eV with the default cores.", "doubts": ["Some of these results are doubtful; see the notes after them."], "charge": {"at_the_core": -1, "in_the_perfect_crystal": -1}, "binding_energy_eV": {"r²SCAN": 1.78, "HSE06": 1.78, "dielectric-dependent r²SCAN hybrid": 1.89}, "agreement": "All find attraction. They span 0.11 eV, or 6% of their mean size.", "by_charge": {"+3": {"r²SCAN at the core": "leaves holes in a band", "r²SCAN in the perfect crystal": "not calculated"}, "+2": {"r²SCAN at the core": "leaves holes in a band", "r²SCAN in the perfect crystal": "not calculated"}, "+1": {"r²SCAN at the core": "3 N at 1.60–1.65 Å, 2.0 μB", "r²SCAN in the perfect crystal": "leaves holes in a band"}, "0": {"r²SCAN at the core": "3 N at 1.61–1.66 Å, 1.0 μB", "r²SCAN in the perfect crystal": "3 N at 1.72 Å, 1.0 μB", "binding_eV": {"r²SCAN": 2.34, "HSE06": 2.32}}, "−1": {"r²SCAN at the core": "3 N at 1.62–1.67 Å, 0.0 μB", "r²SCAN in the perfect crystal": "4 N at 1.82–1.84 Å, 0.0 μB", "binding_eV": {"r²SCAN": 1.78, "HSE06": 1.78}}}, "charge_levels": {"about": "Transitions between the charges that count, in eV above the perfect crystal's valence edge, so with no shallow, hydrogen-like ones. HSE06 has only the charges that r²SCAN makes stable in or near its gap, at the core or in the crystal. The core's are given only within the window in which the clean core stays neutral, as judged by the clean array's bands and by opening a bond to trap two carriers, with like trials of one. Here it's narrowed by a deeper trap, which separate runs found by relaxing a guest's charged form without the guest.", "r²SCAN": {"crystal's_gap": 4.91, "in_the_perfect_crystal": {"0/−1": 0.51}, "window": [0.56, 3.09], "at_the_core": {"0/−1": 1.07}, "binding_eV_with_the_Fermi_level_at_the_window's_ends": [2.29, 1.78]}, "HSE06": {"crystal's_gap": 5.59, "in_the_perfect_crystal": {"0/−1": 1.0}, "window": [0.63, 3.72], "at_the_core": {"+1/0": 0.93, "0/−1": 1.54}, "binding_eV_with_the_Fermi_level_at_the_window's_ends": [2.62, 1.78]}}, "by_place": {"about": "r²SCAN's binding at each unlike place that it relaxed, with the charge −1 there and in the perfect crystal.", "columns": ["x from the core's middle (Å)", "y", "the clean site's volume (% over the crystal's)", "nearest atoms", "binding (eV)"], "rows": [[-1.4, -1.9, -0.9, "3 N at 1.62–1.67 Å", 1.78], [1.4, -1.9, -0.8, "3 N at 1.62–1.66 Å", 1.71], [-2.5, 1.8, 12.4, "3 N at 1.62–1.78 Å", 1.12], [0.0, -2.4, -8.9, "4 N at 1.74–1.79 Å", 0.73], [-1.1, 0.2, 8.5, "3 N at 1.69–1.72 Å", 0.5], [13.2, -0.8, -1.1, "4 N at 1.82–1.85 Å", 0.07, "between the dislocations"]]}, "structures_in_r²SCAN": {"about": "Of the main states. Atoms are given in Å from the guest, with z along the line, and at the core y normal to {1-100}. The crystal's nearest neighbours are 1.89 Å apart. A Löwdin charge depends on its basis, and suits only a comparison of the two places.", "clean_core": {"period_ang": 4.98, "in_4.98_ang_of_line": {"rings_of_3_4_5_or_7_atoms": {"4": 2}, "atoms_without_their_four_usual_neighbours": {"Al bonded to 5 N": 1, "N bonded to 5 Al": 1}}, "shortest_and_longest_bonds_ang": {"Al–N": [1.82, 2.23]}, "least_and_greatest_bond_angle_deg": [71, 149]}, "at_the_core": {"ang_from_the_core's_middle": 2.4, "side": "the extra half-plane's (compressed)", "clean_site's_Voronoi_volume_percent_over_the_crystal's": -0.9, "clean_site's_neighbours": {"N": 4}, "electron's_potential_energy_at_the_clean_site_over_the_far_atoms'_eV": -0.39, "nearest_atoms": "3 N at 1.62–1.67 Å", "ang_off_its_site": 0.54, "host_atoms_that_moved_over_0.3_bonds": 0, "Lowdin_charge_e": 1.59, "moment_added_to_the_cell_muB": 0.0, "charge_correction_eV": 0.06, "atoms": ["Be 0.00 0.00 0.00", "N -1.38 -0.43 -0.75", "N 1.28 -0.62 -0.78", "N 0.08 0.49 1.60", "Al 2.47 0.59 -0.15", "Al -1.48 -2.18 -0.16", "Al -1.37 -0.34 2.30", "Al 1.39 -2.33 -0.17", "Al -2.61 0.76 -0.15", "Al 1.38 -0.60 2.28", "N 1.64 2.34 -0.75", "Al -1.35 -0.32 -2.61", "Al 1.36 -0.56 -2.64", "N -1.46 -2.14 1.72", "N 1.40 -2.34 1.69", "N 2.65 0.61 1.72", "Al -0.26 3.22 -0.18", "Al 1.32 2.05 2.19", "N -2.71 0.80 1.73", "N 0.09 0.58 -3.28", "N -0.09 -3.24 -0.78", "N -2.10 2.53 -0.74"]}, "in_the_perfect_crystal": {"nearest_atoms": "4 N at 1.82–1.84 Å", "ang_off_its_site": 0.02, "host_atoms_that_moved_over_0.3_bonds": 0, "Lowdin_charge_e": 1.57, "moment_added_to_the_cell_muB": 0.0, "charge_correction_eV": 0.06, "atoms": ["Be 0.00 0.00 0.00", "N 0.00 0.00 1.82", "N 1.51 -0.87 -0.60", "N 0.00 1.74 -0.60", "N -1.51 -0.87 -0.60", "Al 1.53 -0.88 2.42", "Al -1.53 -0.88 2.42", "Al 0.00 1.76 2.42", "Al 1.53 -0.88 -2.47", "Al 0.00 1.76 -2.47", "Al -1.53 -0.88 -2.47", "Al -1.53 -2.65 -0.03", "Al 1.53 2.65 -0.03", "Al 3.06 0.00 -0.03", "Al -3.06 0.00 -0.03", "Al 1.53 -2.65 -0.03", "Al -1.53 2.65 -0.03", "N 0.00 0.00 -3.13"]}}, "notes_on_the_results": {"doubts": ["With the guest replaced by Al again, the dislocation relaxed up to 0.23 eV below the clean cell in r²SCAN. In every method such a fall is taken off the binding of each state whose core has changed in that way, which the main one's hasn't. A state that is only about halfway there is unsure by the whole fall, and a level includes any difference between its two charges' falls."]}, "run_times": ["r²SCAN relaxation of the host alone in the dipole's cell, with a search for lower electronic states, in our DFT code (680 atoms): 462 s on 16 vCPUs (AMD EPYC).", "a search of a defect's sites and shapes, with the learned potential PET-MAD, 2 runs (672 to 680 atoms): 191 to 307 s each on 16 vCPUs (AMD EPYC).", "r²SCAN relaxation of the defect in the dipole's cell, with a search for lower electronic states, in our DFT code, 17 runs (680 atoms): 23 to 232 s each on one H100.", "relaxations with a learned potential, and not DFT, 8 runs (672 to 680 atoms): 5 to 31 s each on one shared H100.", "r²SCAN relaxation of the host after the guest has left, in the dipole's cell, with a search for lower electronic states, in our DFT code, 3 runs (680 atoms): 25 to 27 s each on one H100.", "HSE06 single point of the defect in the dipole's cell, with a search for lower electronic states, in our DFT code, 3 runs (680 atoms): 40 to 58 s each on one H100.", "HSE06 single point of the host alone in the dipole's cell, with a search for lower electronic states, in our DFT code (680 atoms): 38 s on one H200.", "HSE06 single point of the host after the guest has left, in the dipole's cell, with a search for lower electronic states, in our DFT code (680 atoms): 39 s on one H100.", "r²SCAN relaxation of carriers that the clean core traps, in the dipole's cell, with a search for lower electronic states, in our DFT code, 4 runs (680 atoms): 784 to 5,592 s each on 16 vCPUs (AMD EPYC, Intel Xeon).", "r²SCAN relaxation of the host after the guest has left, in the dipole's cell, with a search for lower electronic states, in our DFT code (680 atoms): 2,333 s on 16 vCPUs (Intel Xeon).", "HSE06 single point of carriers that the clean core traps, in the dipole's cell, with a search for lower electronic states, in our DFT code (680 atoms): 1,411 s on 32 vCPUs (Intel Xeon).", "HSE06 single point of the host after the guest has left, in the dipole's cell, with a search for lower electronic states, in our DFT code (680 atoms): 1,830 s on 32 vCPUs (Intel Xeon).", "dielectric-dependent r²SCAN hybrid single point of the defect in the dipole's cell, with a search for lower electronic states, in our DFT code (680 atoms): 55 s on one H100.", "dielectric-dependent r²SCAN hybrid single point of the host alone in the dipole's cell, with a search for lower electronic states, in our DFT code (680 atoms): 60 s on one H200.", "r²SCAN relaxation of the host alone in the perfect supercell, with a search for lower electronic states, in our DFT code (672 atoms): 371 s on 16 vCPUs (AMD EPYC).", "r²SCAN relaxation of the defect in the perfect supercell, with a search for lower electronic states, in our DFT code, 7 runs (672 atoms): 22 to 115 s each on one H100.", "HSE06 single point of the defect in the perfect supercell, with a search for lower electronic states, in our DFT code, 2 runs (672 atoms): 40 to 42 s each on one H100.", "HSE06 single point of the host alone in the perfect supercell, with a search for lower electronic states, in our DFT code (672 atoms): 45 s on one H200.", "dielectric-dependent r²SCAN hybrid single point of the defect in the perfect supercell, with a search for lower electronic states, in our DFT code (672 atoms): 52 s on one H100.", "dielectric-dependent r²SCAN hybrid single point of the host alone in the perfect supercell, with a search for lower electronic states, in our DFT code (672 atoms): 54 s on one H200."]}